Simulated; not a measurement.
{"material": "amorphous Hf₃₈Zr₂₄Ta₂₁Nb₁₇ oxide", "nominal_atomic_percent": {"Hf": 11.91, "Nb": 5.33, "O": 68.65, "Ta": 6.58, "Zr": 7.52}, "how_its_cells_were_made": "The learned potential PET-MAD-S 1.6 cooled 6 melts of about 100 atoms (starting temperature 3900 to 4400 K) at 85 to 97 K/ps, with its pressure corrected to DFT's, to 45% of their starting temperature, and then to 300 K in a few ps. VASP, in r²SCAN+rVV10 without spin, then relaxed each glass's atoms and volume at 0 K. Springs kept the hot anions from pairing. So fast a quench leaves more disorder than a real glass has, and the composition may really crystallise or unmix.", "cell": "Number 3 of 6. One cell's values scatter about the glass's.", "atoms_in_the_cell": {"Hf": 12, "Nb": 5, "O": 70, "Ta": 7, "Zr": 8}, "structure": {"method": "A learned potential's quench, last relaxed in r²SCAN+rVV10 by our DFT code.", "cubic_cell_side_angstrom": 10.963, "positions_angstrom": {"Hf": [[6.79, 6.53, 8.61], [0.02, 4.67, 5.44], [1.98, 6.4, 7.65], [9.28, 1.26, 9.51], [9.89, 5.12, 9.14], [4.06, 3.78, 8.11], [4.33, 8.83, 8.38], [5.69, 5.08, 2.47], [4.82, 6.21, 5.85], [3.43, 3.47, 4.96], [0.85, 8.0, 3.1], [3.84, 10.68, 0.02]], "Nb": [[3.09, 0.63, 7.27], [4.35, 8.55, 3.27], [6.59, 2.17, 7.02], [1.24, 7.89, 10.45], [8.37, 9.03, 3.4]], "O": [[5.02, 7.13, 9.62], [4.06, 1.76, 10.63], [2.63, 2.33, 7.89], [8.82, 7.2, 7.89], [1.5, 3.67, 4.71], [1.98, 3.39, 0.53], [10.83, 4.58, 7.4], [6.74, 5.89, 5.28], [3.86, 10.27, 3.89], [0.2, 1.41, 2.08], [8.06, 8.51, 5.33], [4.42, 9.15, 1.41], [7.96, 5.01, 9.05], [4.32, 5.18, 4.17], [9.61, 3.36, 4.5], [3.56, 7.42, 6.97], [0.58, 0.85, 4.77], [9.17, 0.27, 5.23], [5.01, 4.07, 9.91], [6.22, 8.23, 7.47], [10.15, 9.29, 7.18], [9.16, 10.76, 0.12], [10.24, 3.31, 9.98], [2.96, 0.82, 1.59], [2.34, 6.78, 0.45], [8.32, 10.55, 8.65], [1.59, 10.6, 6.84], [4.53, 10.21, 6.83], [5.62, 3.1, 1.32], [2.45, 8.08, 8.98], [3.43, 2.52, 3.18], [5.96, 5.99, 0.57], [10.58, 9.09, 9.92], [9.28, 5.82, 5.11], [2.83, 5.17, 9.06], [0.11, 6.07, 3.05], [5.07, 8.08, 5.02], [5.26, 9.49, 10.08], [7.62, 2.18, 8.67], [9.44, 10.41, 2.59], [5.02, 3.15, 6.31], [2.77, 7.62, 3.45], [10.2, 3.84, 1.74], [7.99, 1.5, 2.78], [10.37, 8.63, 4.36], [3.84, 4.75, 1.56], [0.71, 6.66, 6.0], [0.43, 6.63, 9.1], [6.33, 3.63, 3.87], [5.66, 7.25, 2.6], [10.31, 1.25, 7.69], [1.94, 9.7, 0.06], [8.06, 1.97, 0.13], [7.66, 7.99, 10.03], [3.19, 1.38, 5.44], [0.17, 8.26, 1.24], [9.77, 5.95, 0.13], [6.0, 0.54, 0.54], [7.35, 9.38, 1.51], [3.32, 10.65, 8.98], [7.91, 5.04, 2.64], [5.48, 5.39, 7.61], [3.1, 4.92, 6.52], [7.77, 3.45, 6.32], [1.26, 10.0, 2.79], [6.72, 0.6, 6.14], [5.2, 1.93, 8.41], [0.24, 1.07, 10.54], [8.73, 7.45, 2.52], [6.63, 9.79, 3.8]], "Ta": [[7.73, 0.37, 1.31], [10.66, 0.04, 6.38], [0.27, 2.74, 0.6], [9.01, 8.89, 8.98], [9.57, 5.7, 1.94], [7.76, 4.44, 4.69], [3.72, 2.73, 1.3]], "Zr": [[3.98, 5.69, 10.7], [9.75, 7.56, 6.0], [6.08, 8.11, 0.54], [9.78, 1.48, 3.72], [0.18, 10.42, 1.0], [6.13, 2.34, 10.32], [2.4, 0.6, 3.62], [6.27, 9.57, 5.81]]}}, "density": {"method": "The volume that VASP's r²SCAN+rVV10 gave after the learned potential's quench.", "known_error": "It was 4% from the measured density (root mean square) in 45 oxide glasses and dense films.", "g_per_cm3": 7.21}, "thermal_conductivity": {"method": "Calculated by the harmonic theory of Allen and Feldman, in r²SCAN+rVV10 without spin, by our plane-wave PAW DFT code. That relaxed the cell's atoms again at its volume, to 0.003 eV/Å, and found its force constants by perturbation theory, at 500 eV and Γ. They were interpolated to 4×4×4 wavevectors, with the long-ranged forces of the Born charges. A mode's diffusivity sums its couplings to the others by the heat flux, and we gave that sum's delta function a Gaussian's standard deviation of 1.1 meV, which is four spacings of the lower half of the modes. The modes have Bose–Einstein statistics, and the structure is frozen at every temperature. Anharmonicity, the long free paths of sound waves, any electrons' heat and a film's interfaces are left out.", "known_error": "It usually reads low, and it failed its check on films. For about 55 bulk oxide glasses at room temperature, it gave a median 0.8 of the measured value, and 0.65 to 1.1 for eight in ten. About a quarter of those were measured as diffusivities, which we multiplied by our own heat capacities. For 19 oxide and nitride films the median was 0.8 too, but that range was 0.5 to 1.6, and it predicted the changes between one laboratory's films no better than assuming none. In–Zn and In–Ga–Zn oxides read 0.45 to 0.75, and no oxide of Hf or Zr could be checked. Other temperatures are nearly unchecked, and the cold values can be much lower still, as Si₃N₄'s was at 100 K.", "cautions": ["Some of these results are doubtful; see the notes after them."], "at_300_k_w_per_m_k": 0.79, "along_x_y_and_z_at_300_k_w_per_m_k": [0.743, 0.754, 0.872], "by_temperature_w_per_m_k": {"100 K": 0.395, "150 K": 0.537, "200 K": 0.647, "250 K": 0.729, "300 K": 0.79, "400 K": 0.867, "500 K": 0.91, "600 K": 0.937}, "notes_on_the_results": {"cautions": ["In this cell, some interpolated modes away from Γ are imaginary, and are left out.", "In this cell, halving or doubling the Gaussian changes the value at 100 K by 13%."]}}, "dielectric_response": {"method": "Perturbation theory in r²SCAN+rVV10 by our DFT code, on a shifted 2×2×2 mesh, with the ions' part from the harmonic modes at Γ. One soft mode can dominate that part in a cell.", "known_error": "These weren't themselves checked against measurements. In 356 oxide cells both constants were a median 2% above those of a method in VASP, whose static constant erred by about 25% against measured oxides. That one was 1.6 to 1.8 times too high for five of nine films with much La or Zr, and only 0.4 to 0.6 of the four highest measured constants, those of Nb₂O₅, SrTa₂O₆, LaLuO₃ and a bismuth borate.", "electronic_dielectric_constant": 4.46, "static_dielectric_constant": 18.0, "mean_born_charges_e": {"Hf": 5.16, "Nb": 5.88, "O": -2.48, "Ta": 5.72, "Zr": 5.29}}, "run_times": ["r²SCAN+rVV10 relaxation, perturbation theory with a field and Allen–Feldman sums in our DFT code (102 atoms): 722 s on 16 vCPUs (AMD EPYC)."]}